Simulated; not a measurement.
{"formula": "Bi2Ti4O11", "space_group": "C2/m", "property": "elastic stiffness", "method": {"name": "r²SCAN, from the stresses under small strains with the atoms relaxed, at 0 K", "program": "dft", "known_error": "In our tests of r²SCAN on semiconductors and insulators without moments, the bulk modulus was typically 6% from the measured one (167 crystals), and the shear modulus 4%, mostly too high (57)."}, "notes": ["The values leave out spin–orbit coupling."], "caution": "Some of these results are doubtful; see the notes after them.", "structure": {"cell": {"a": 14.723, "b": 3.777, "c": 10.164, "beta": 132.79}, "sites": [["Bi", "4i", 0.3898, 0, 0.1404], ["Ti", "4i", 0.1191, 0, 0.5331], ["Ti", "4i", 0.1618, 0, 0.2183], ["O", "2a", 0, 0, 0], ["O", "4i", 0.0633, 0, 0.6683], ["O", "4i", 0.1255, 0, 0.3551], ["O", "4i", 0.2094, 0, 0.0501], ["O", "4i", 0.2994, 0, 0.7601], ["O", "4i", 0.3547, 0, 0.4291]], "relaxed_in": "r²SCAN", "starting_structure": "a calculated one from the Materials Project"}, "values": {"bulk_modulus_GPa": null, "shear_modulus_GPa": null, "young_modulus_GPa": null, "poisson_ratio": null, "elastically_stable": null, "elastic_constants_GPa": null, "density_g_per_cm3": 6.29}, "measured": ["Measured on Bi2Ti4O11 (C2/c): density 6.1 g/cm³ (single crystal, pycnometric)."], "ground_state": {"method": "r²SCAN", "program": "dft", "energy_above_hull_meV_per_atom": 0, "magnetic_order": "none"}, "notes_on_the_results": {"notes": ["A strain of about 1% moves atoms by up to 0.18 Å, too far for the stresses to be taken as linear in it, so there are no reliable elastic constants. The crystal is very soft along that motion, or unstable. Atoms of the site Bi move furthest, one of them roughly along b, under the strain ε₂ = +1%, ε₄ = −1.5% (x along a and y in the plane of a and b).", "A linear fit to the stresses all the same gives, in GPa, C₁₁ = 212, C₁₂ = 102, C₁₃ = 76.5, C₂₂ = 282, C₂₃ = 108, C₃₃ = 209, C₄₄ = 61.8, C₅₅ = 64.9, C₆₆ = 63.4, C₁₅ = 5.5, C₂₅ = 1.3, C₃₅ = −2.1, C₄₆ = −6.2 (atoms relaxed under strains of about 1%, x along a and y in the plane of a and b). Hill's mean of those gives a bulk modulus of 139 GPa and a shear modulus of 65.2 GPa. These numbers may be far off, and don't count as results.", "The remaining notes are on the crystal's structure and ground state.", "Without spin–orbit coupling, a wide gap in r²SCAN of an oxide of Bi is typically within about 10% of the measured edge of absorption."]}, "run_times": {"this_property": ["r²SCAN relaxation in a fixed cell for the elastic constants, 8 runs (17 atoms, 96 k-points): from 29 s (10 steps) to 2.4 min (14 steps) on 16 vCPUs, summing to 8.2 min."]}}